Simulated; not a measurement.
{"step": "Ge–H + H on an anion → bare Ge + H₂, in a cell of charge +1", "site": "a dangling bond on Ge, backed by two Si and one Ge", "place": "0.5 Å into the Si₀.₅Ge₀.₅ from interface 2, relaxed Si₀.₅Ge₀.₅(001) under SiO₂", "stack": "SiO₂ on relaxed Si₀.₅Ge₀.₅(001)", "series": ["H that takes the H off one passivated site (at H112, a dangling bond on Ge, backed by two Si and one Ge) in a stack of SiO₂ on relaxed Si₀.₅Ge₀.₅(001), by that H", "the step X–H + H on an anion → bare X + H₂, in a cell of charge +1 (X is the site's own atom), at the dangling bonds in a stack of SiO₂ on relaxed Si₀.₅Ge₀.₅(001)", "X–H + H on an anion → bare X + H₂, in a cell of charge +1 (X is the site's own atom), at the dangling bond that H112 leaves in a stack of SiO₂ on relaxed Si₀.₇₅Ge₀.₂₅(001), and in stacks of the same bonding, by the channel's share of Ge"], "model": "The clean cell has 212 atoms and is 11.1 × 11.1 Å in the plane. It repeats 18 Å of Si₀.₅Ge₀.₅ and 12 Å of amorphous SiO₂, with no vacuum. In the plane the Si₀.₅Ge₀.₅ has r²SCAN's lattice constant (a = 5.550 Å). The alloy is ordered, but its atoms that bond to the film's anions are all Si, and those that bear H are Ge. Its band edges are those of a 16-atom cell, which in r²SCAN lay within 0.06 eV (about 10% of the gap) of the mean of six random 64-atom ones. The film is one small, fully bonded network of about 2.2 g/cm³, which stands in for the glass. The channel's atoms with one, two and three bonds to O number 5, 2 and 1 at interface 1, and 4, 3 and 2 at interface 2. The cell is one of 48 networks that were annealed by switching bonds under a model of springs, with four H atoms on chosen sorts of site. The learned potential PET-MAD relaxed the lowest, and r²SCAN chose among eight for a low energy, a clean gap, a small field in the channel and a usual density. The cell was aged until 47 anneals and pushes with PET-MAD proposed nothing that r²SCAN put 0.01 eV lower. r²SCAN then relaxed its atoms and its period. A real interface has many local structures, and this is only one.", "method": "Plane-wave PAW DFT in our DFT code, with waves that fade out about a cutoff of 510 eV and end at 561, the one k-point (¼, ¼, ¼) and 0.01 eV of Gaussian smearing. A model of springs sketched routes for this step, with its possible partners and the sides from which they meet. A learned potential followed those, and proposed 4 routes. The meta-GGA r²SCAN took a single point at each one's top, and relaxed the ends of the lowest 3, with all atoms free in a fixed lattice. It ran a climbing-image nudged elastic band of five inner images on 1 of them. The screened hybrid HSE06 then relaxed that route's ends and band again. The values in the double range-separated hybrid HISS are single points on HSE06's structures. A charge's periodic images are removed by this study's own solution of Komsa and Pasquarello's model for layered dielectrics. A band edge is the bulk's in the same functional, lined up by the potential in its layer. Every functional's start, top and end were solved with a search for lower electronic states. This is one step at one site of one model, and another mechanism can be lower. The energies have no vibrations, tunnelling or temperature.", "known_errors": "Against 10 measured activation energies of H₂'s reaction with dangling bonds and of the H's loss, with zero-point terms, HSE06 was 0.35 eV off on average (16% of their size). That missed our marks, but beat predicting no change between like cases. The others' mean misses were: HISS 0.36 eV (17%), r²SCAN 0.39 eV (18%). At the Si and Ge of a channel, its barriers counted from H₂ in the gas were on average 0.33 eV too low (21%), and its energies to free an H atom 0.48 eV too high (18%). Some of the measured barriers count from H₂ dissolved in the oxide, which could move that first error by 0.1 eV (6%) either way. Those are all in Si, SiGe, SiC or SiO₂, and no other material's, passivant's or step's energy was checked. This stack's HSE06 barrier for electrons from Si₀.₅Ge₀.₅ into amorphous SiO₂, as a mean over its interfaces, is 0.82 eV (27%) under one laboratory's measurement. In 162 cases drawn at random, a wider search from another seed found a top over 0.1 eV lower in r²SCAN for 11, by up to 1.05 eV (65% of its barrier). In 124 cases, VASP's r²SCAN barrier on the same structures differed by 0.01 eV on average (0.9%). A site alone was relaxed once from the clean stack's structure, with no search for lower forms. ", "conventions": "The reaction energy is the end's less the start's. Each is this route's own local minimum, with the reactants or the products side by side, and their lowest form can lie well under it. Atoms keep their numbers in the clean stack, but for added ones and the site's own H, which follow those, and z runs across the layers. Each near atom is given in one periodic image, so a bond may cross the cell's edge. An IAO charge is an atom's charge in our DFT code's intrinsic atomic orbitals. This thin cell's gap is wider than the bulk's, so it can hold a carrier on atoms that it would leave in a thick layer.", "bonds_in_HSE06": {"broken": ["Ge5–H213", "O157–H214"], "formed": ["H213–H214"]}, "barrier_eV": {"HSE06": 0.43, "HISS": 0.52, "r²SCAN": 0.35}, "reverse_barrier_eV": {"HSE06": 0.2, "HISS": 0.19, "r²SCAN": 0.29}, "reaction_energy_eV": {"HSE06": 0.23, "HISS": 0.33, "r²SCAN": 0.05}, "eV over the neutral dangling bond alone, H₂ in the gas and a hole at the valence edge of Si₀.₅Ge₀.₅": {"start": {"HSE06": 0.07, "HISS": -0.16, "r²SCAN": 0.4}, "top": {"HSE06": 0.5, "HISS": 0.36, "r²SCAN": 0.74}, "end": {"HSE06": 0.3, "HISS": 0.17, "r²SCAN": 0.45}}, "agreement_of_the_functionals": {"spread_of_the_barrier": "0.17 eV, or 40% of HSE06's barrier", "all_give_the_reaction_energy_one_sign": true}, "paths": {"HSE06": {"distance_along_it_angstrom": [0.0, 0.34, 0.74, 1.12, 1.83, 1.96, 2.4], "uncorrected_energy_eV": [0.0, 0.07, 0.44, 0.36, 0.28, 0.27, 0.27], "lengths_angstrom": {"Ge5–H213": [1.56, 1.58, 1.74, 1.9, 2.15, 2.22, 2.46], "O157–H214": [0.99, 1.02, 1.42, 1.75, 2.16, 2.22, 2.42], "H213–H214": [1.48, 1.31, 0.9, 0.8, 0.77, 0.76, 0.76]}}, "r²SCAN": {"distance_along_it_angstrom": [0.0, 0.6, 1.39, 1.91, 2.89, 3.38, 3.83], "uncorrected_energy_eV": [0.0, 0.36, 0.22, 0.17, 0.13, 0.13, 0.13], "lengths_angstrom": {"Ge5–H213": [1.56, 1.75, 2.09, 2.37, 2.97, 2.99, 3.04], "O157–H214": [1.0, 1.43, 2.01, 2.24, 2.68, 2.95, 2.76], "H213–H214": [1.45, 0.89, 0.77, 0.76, 0.75, 0.75, 0.75]}}}, "hydrogen's_vibrations_in_r²SCAN": {"moving_atoms_with_all_others_held": ["H213", "H214"], "harmonic_modes_per_cm": {"start": [501, 579, 815, 1120, 1907, 2935], "top": ["455i", 428, 841, 1064, 1424, 2293], "end": [76, 126, 163, 238, 315, 4355]}, "zero_point_energy_to_add_eV": {"barrier": {"H": -0.112, "D": -0.079}, "reverse_barrier": {"H": 0.048, "D": 0.034}, "reaction_energy": {"H": -0.16, "D": -0.113}}}, "rates": {"about": "Estimates as (kT/h) exp(−barrier/kT), with any zero-point term above, and with no entropy or tunnelling. They are for atoms that already lie as at that end, so the supply of a reactant isn't in them. A barrier under 0.15 eV has none, nor has a path with no top between its ends, or an end that is held or that lies over a dip. The isotope ratio is from the harmonic partition functions of the modes above. An error of 0.1 eV is a factor of 18 at 125 °C, and of 6 at 400 °C.", "forward at 125 °C": {"log10_per_second": {"HSE06": 8.9, "HISS": 7.8, "r²SCAN": 9.9}, "spread_in_decades": 2.1, "rate_over_that_with_D_for_every_moving_H": 2.8}, "forward at 400 °C": {"log10_per_second": {"HSE06": 10.8, "HISS": 10.1, "r²SCAN": 11.4}, "spread_in_decades": 1.3, "rate_over_that_with_D_for_every_moving_H": 2.0}, "reverse at 125 °C": {"log10_per_second": {"HSE06": 9.8, "HISS": 9.9, "r²SCAN": 8.6}, "spread_in_decades": 1.3, "rate_over_that_with_D_for_every_moving_H": 1.8}, "reverse at 400 °C": {"log10_per_second": {"HSE06": 11.3, "HISS": 11.4, "r²SCAN": 10.6}, "spread_in_decades": 0.8, "rate_over_that_with_D_for_every_moving_H": 1.9}}, "electrons_in_HSE06": {"gap of Si₀.₅Ge₀.₅, eV": 0.93, "start": {"iao_charges": {"H213": -0.08, "H214": 0.4, "Ge5": -0.07, "O157": -0.74}}, "top": {"iao_charges": {"H213": -0.03, "H214": 0.24, "Ge5": 0.07, "O157": -0.84}}, "end": {"iao_charges": {"H213": 0.04, "H214": 0.04, "Ge5": 0.15, "O157": -0.91}, "localised orbitals over the valence edge of Si₀.₅Ge₀.₅": [{"eV": 0.25, "spin": "both", "filling": 0.0, "largest_shares": {"Ge5": 0.4}}]}}, "ends_in_HSE06": {"start": [{"atom": "H213", "bonds_angstrom": {"Ge5": 1.564}}, {"atom": "H214", "bonds_angstrom": {"O157": 0.991}}, {"atom": "Ge5", "bonds_angstrom": {"H213": 1.564, "Si14": 2.413, "Si4": 2.435, "Ge13": 2.475}, "bond_angles_degrees": [104.0, 106.1, 106.8, 113.0, 113.2, 113.6]}, {"atom": "O157", "bonds_angstrom": {"H214": 0.991, "Si126": 1.738, "Si6": 1.805}, "bond_angles_degrees": [116.0, 118.6, 124.8]}], "end": [{"atom": "H213", "bonds_angstrom": {"H214": 0.756}}, {"atom": "H214", "bonds_angstrom": {"H213": 0.756}}, {"atom": "Ge5", "bonds_angstrom": {"Si14": 2.407, "Ge13": 2.428, "Si4": 2.483}, "bond_angles_degrees": [109.8, 115.2, 120.2]}, {"atom": "O157", "bonds_angstrom": {"Si126": 1.644, "Si6": 1.66}, "bond_angles_degrees": [118.1]}]}, "near_atoms_in_HSE06_angstrom": {"start": {"H214": [0.27, 0.43, 0.08], "H213": [-0.45, -0.81, -0.28], "O157": [0.65, 1.35, 0.08], "Ge5": [-1.23, -1.33, 0.98], "Si126": [0.04, 2.42, -1.14], "O161": [-1.22, 1.67, -1.76], "Si6": [1.72, 2.02, 1.36], "Ge13": [-2.24, 0.49, 2.32], "Si14": [0.4, -2.31, 2.46], "O148": [1.21, 2.5, -2.21], "O175": [2.87, 0.47, -1.95], "O180": [-0.43, 3.74, -0.35], "O163": [2.48, 3.05, 0.39], "Ge9": [3.16, 0.56, 2.51], "Si4": [-2.86, -2.94, 0.14], "O207": [1.41, -3.85, -0.2], "Si16": [0.33, 3.2, 2.71], "Si131": [2.72, 1.98, -2.57], "Si7": [-1.25, 3.86, 1.14], "O191": [-2.88, -3.04, -1.49], "O111": [-2.46, -4.37, 0.78], "O110": [-4.3, -2.59, 0.81], "Ge18": [-3.74, -0.87, 3.67], "Si23": [-0.88, -3.82, 3.69]}, "top, those over 0.1 Å from the start": {"H214": [0.0, 0.0, 0.0], "H213": [-0.34, -0.78, -0.27], "Ge5": [-1.26, -1.31, 1.11], "Si126": [0.03, 2.33, -1.08], "Si6": [1.65, 1.96, 1.29]}, "end, those over 0.1 Å from the start": {"H214": [0.0, -0.85, -0.76], "H213": [-0.3, -1.49, -1.02], "Ge5": [-1.37, -1.33, 1.19], "Si126": [0.03, 2.28, -1.04], "Si6": [1.64, 1.97, 1.27], "Ge13": [-2.25, 0.62, 2.34]}}, "run_times": ["r²SCAN relaxation in our DFT code (212 atoms): 49 s on 16 vCPUs (AMD EPYC).", "r²SCAN single point with a search for lower states in our DFT code, 5 runs (211 to 213 atoms): 142 to 586 s each on 16 vCPUs (AMD EPYC, Intel Xeon, Intel Xeon 6975P-C, Intel Xeon Platinum 8488C).", "sketches of the reaction's routes from a model of springs: 6 s on 2 vCPUs (AMD EPYC).", "searches for saddles and their ends with a learned potential, and not DFT (213 atoms): 19 s on one shared H100.", "r²SCAN single point in our DFT code, 4 runs (213 atoms): 62 to 97 s each on 16 vCPUs (AMD EPYC 9755, Intel Xeon 6975P-C, Intel Xeon Platinum 8488C).", "r²SCAN relaxation of a reaction's end in our DFT code, 7 runs (211 to 213 atoms): 61 to 275 s each on 16 vCPUs (AMD EPYC, AMD EPYC 9755, Intel Xeon).", "r²SCAN elastic band in our DFT code (213 atoms): 689 s on 16 vCPUs (AMD EPYC).", "HSE06 relaxation in our DFT code (212 atoms): 384 s on 16 vCPUs (AMD EPYC).", "HSE06 single point with a search for lower states in our DFT code, 2 runs (211 to 212 atoms): 33 to 36 s each on one H100.", "HSE06 relaxation of a reaction's end in our DFT code, 3 runs (211 to 213 atoms): 403 to 952 s each on 16 vCPUs (AMD EPYC, Intel Xeon, Intel Xeon 6975P-C).", "HSE06 elastic band in our DFT code (213 atoms): 1,500 s on 32 vCPUs (AMD EPYC).", "HSE06 single point with a search for lower states in our DFT code, 3 runs (213 atoms): 561 to 1,000 s each on 32 vCPUs (AMD EPYC, Intel Xeon).", "HISS single point with a search for lower states in our DFT code, 3 runs (213 atoms): 607 to 1,821 s each on 32 vCPUs (AMD EPYC, Intel Xeon).", "HISS single point with a search for lower states in our DFT code (212 atoms): 56 s on one H200.", "HISS single point with a search for lower states in our DFT code (211 atoms): 48 s on one H100.", "r²SCAN displacements of hydrogen in our DFT code, 3 runs (213 atoms): 334 to 610 s each on 16 vCPUs (AMD EPYC, AMD EPYC 9755, Intel Xeon)."]}